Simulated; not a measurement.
{"formula": "C12H18N4NiO3", "space_group": "P-1", "property": "refractive index and optical absorption", "method": {"name": "r²SCAN+rVV10 by independent particles, moved to HSE06's gap, without excitons, local fields, phonons or spin–orbit coupling", "program": "dft"}, "notes": ["The onsets rest on HSE06's gap, which is too narrow in such crystals, and leave out excitons, which lower a real edge and so take back much of that error, or reverse it. In our two tests, that gap lay 0.3 and 0.4 eV above the measured edge of absorption.", "Coordinates of k are in the reciprocal axes of the conventional cell."], "caution": "Some of these results are doubtful; see the notes after them.", "values": {"refractive_index_at_long_wavelengths": 1.79, "electronic_permittivity": 3.21, "refractive_index_at_589_nm": 1.85, "refractive_index_at_589_nm_by_polarisation": {"at 35° from a": 1.62, "at 31° from c": 1.8, "at 46° from b": 2.11}, "birefringence_at_long_wavelengths": 0.396, "birefringence_at_589_nm": 0.495, "abbe_number": 14, "onset_of_direct_absorption_at_1_per_μm_eV": 3.29, "onset_above_band_gap_eV": 0.06, "onset_of_direct_absorption_at_10_per_μm_eV": 3.49, "direct_absorption_at_589_nm_per_μm": 0, "efficiency_of_an_ideal_solar_cell_0.5_μm_thick_by_direct_absorption_percent": 2.3}, "structure": {"cell": {"a": 7.824, "b": 9.673, "c": 9.629, "alpha": 112.76, "beta": 102.94, "gamma": 104.8}, "sites": [["N", "2i", 0.1612, 0.0197, 0.362], ["N", "2i", 0.2045, 0.7273, 0.1354], ["N", "2i", 0.2911, 0.9422, 0.5691], ["N", "2i", 0.3223, 0.6994, 0.3809], ["H", "2i", 0.0611, 0.0183, 0.8334], ["H", "2i", 0.0502, 0.753, 0.6826], ["H", "2i", 0.0064, 0.7476, 0.9645], ["H", "2i", 0.0252, 0.5166, 0.7665], ["H", "2i", 0.0597, 0.2845, 0.5855], ["H", "2i", 0.1848, 0.3313, 0.3312], ["H", "2i", 0.168, 0.071, 0.1699], ["H", "2i", 0.1868, 0.3917, 0.8911], ["H", "2i", 0.2463, 0.8641, 0.014], ["H", "2i", 0.2512, 0.6443, 0.7951], ["H", "2i", 0.2301, 0.6189, 0.534], ["H", "2i", 0.2933, 0.3822, 0.6041], ["H", "2i", 0.3503, 0.8833, 0.7613], ["H", "2i", 0.3798, 0.2735, 0.1235], ["H", "2i", 0.377, 0.1599, 0.9598], ["H", "2i", 0.4054, 0.5421, 0.9464], ["H", "2i", 0.4747, 0.669, 0.5723], ["H", "2i", 0.4556, 0.0465, 0.2888], ["Ni", "2i", 0.2336, 0.8464, 0.351], ["C", "2i", 0.0895, 0.2416, 0.3496], ["C", "2i", 0.0824, 0.0705, 0.2454], ["C", "2i", 0.1494, 0.7464, 0.9898], ["C", "2i", 0.1637, 0.2736, 0.5262], ["C", "2i", 0.165, 0.6023, 0.856], ["C", "2i", 0.2017, 0.1268, 0.5084], ["C", "2i", 0.2606, 0.5229, 0.9441], ["C", "2i", 0.2647, 0.6107, 0.11], ["C", "2i", 0.2846, 0.0883, 0.6374], ["C", "2i", 0.3313, 0.5849, 0.2531], ["C", "2i", 0.3568, 0.7053, 0.5389], ["C", "2i", 0.3928, 0.8784, 0.6594], ["O", "2i", 0.3389, 0.1851, 0.7838], ["O", "2i", 0.3842, 0.1675, 0.0652], ["O", "2i", 0.383, 0.4718, 0.2473]], "relaxed_in": "r²SCAN+rVV10", "starting_structure": "a measured one from the Crystallography Open Database"}, "ground_state": {"method": "r²SCAN+rVV10", "program": "dft", "energy_above_hull_meV_per_atom": 150, "magnetic_order": "none"}, "notes_on_the_results": {"notes": ["The shift to HSE06's gap, of 1.43 eV, is probably set by d or f levels. It would then be false for the other transitions, and this spectrum far from the real one.", "Every transition is moved up by 1.43 eV, which makes the least direct gap 3.23 eV, as in HSE06. That is also its band gap.", "The transition across r²SCAN+rVV10's least direct gap, at the zone-boundary point k = (0.5, 0, 0), is weak: its Kane energy 2|p|²/m is 0.01 eV, as a mean over polarisations. That is summed over the 2 transitions within about 0.03 eV of the lowest. No transition at that point up to 3.0 eV higher has a mean Kane energy of 1 eV.", "Some polarisation reaches 1 per μm at 3.26 eV, and at 4.42 eV all of them do, a spread of 1.16 eV. The first polarisation lies at 43° from a and the last at 19° from a, 54° apart. In between, the strongest absorption falls back to 2.0 per μm, at 4.33 eV.", "Up to 10 eV, the mean ε₂, smoothed by 0.1 eV, has 5 peaks, of which the lowest in energy and the most prominent are 3.3 at 3.7 eV, 1.5 at 5.5 eV, 1.3 at 6.1 eV and 4.1 at 7.4 eV.", "If this gap lies between the filled and the empty d levels of Ni, HSE06 may overstate it, since in pyrite it sets such levels over 1 eV farther apart than GW does (Zhang and Jiang, 2021, Front. Chem. 9, 747972). The onsets would then be too high, and the index too low.", "The remaining notes are on the crystal's structure and ground state.", "Its volume ends 9% smaller and its cell's a ends 7% shorter than in the measured structure from which it began. The calculation leaves out thermal and zero-point expansion.", "In our tests on crystals of molecules, so narrow a gap in r²SCAN+rVV10 was typically 40 to 50% narrower than HSE06's."], "on_the_method": {"known_error": "In our test on pyrite, in which so large a shift was set by d levels, this method put the edge of absorption over 1 eV too high."}}, "run_times": {"this_property": ["HSE06 single point with band energies (76 atoms, 18 k-points, bands at 8 k-points): 37 s on 32 vCPUs (Intel Xeon).", "r²SCAN+rVV10 single point with independent-particle optics (76 atoms, 36 k-points, 294 bands, k·p interpolation between the k-points): 72 s on 16 vCPUs (Intel Xeon).", "r²SCAN+rVV10 single point with independent-particle optics (76 atoms, 36 k-points, 1 k-point for the optics, 104 empty bands): 24 s on 16 vCPUs (AMD EPYC).", "Together these used 45 vCPU-minutes."]}}